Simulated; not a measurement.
{"property": "hyperfine couplings of a paramagnetic defect, as ESR and ENDOR would see them", "host": "α-Al₂O₃", "formula": "Al2O3", "defect": "La on a site of Al next to a vacancy of O", "symbol": "La_Al–v_O", "charge": -1, "spin_S": "1/2", "method": "Every coupling is calculated by DFT, and not measured, in the plane-wave PAW program VASP 6.6.1 (a patched build), with the tensors as in Szász, Hornos, Marsman and Gali (Phys. Rev. B 88, 075202). Each is under its method's name: the screened hybrid HSE06; DD-PBE0, an unscreened hybrid with a share of 1/ε∞ = 0.322 of exact exchange (with ε∞ from r²SCAN in our DFT code); the meta-GGA r²SCAN; or the GGA PBEsol. With less exact exchange a trapped carrier tends to spread further. The cell has 190 sites, on r²SCAN's lattice from our DFT code, with the Γ point alone, a cutoff of 400 eV and the PAW files Al_GW, La_GW and O. The starting structure and the spin came from an earlier search over sites, shapes and spins, in r²SCAN and HSE06 in our DFT code. HSE06 relaxed it at that spin, aiming at forces under 0.05 eV/Å. Each method was then made self-consistent at that one structure and spin, from HSE06's orbitals. The contact term includes VASP's perturbative term for the core's polarisation at O, which VASP finds with a GGA's potential in every method. It leaves out the frozen core's polarisation at Al and La. No quadrupole coupling is given for La, as the field gradient there depends too much on the PAW file or on spin–orbit coupling. The calculation is scalar-relativistic, with no spin–orbit coupling, and so has no g shift and no orbital term. It has no vibrations either. Nuclear spins, moments and abundances are from EasySpin's table, after Stone (IAEA INDC(NDS)-0658 and 0650).", "lab_check": "Couplings of a host's own d metal, or of a guest like it, with spin in its d shell are hardly checked, and may be as poor as those of other transition metals. For transition-metal guests' own nuclei, the method missed its check against 28 measured couplings: HSE06's median error in a coupling's size was 39%, with 8 within 30%. DD-PBE0's was 39%, r²SCAN's 51% and PBEsol's 48%. Even the 16 d³ and d⁵ ions of V to Fe, which have little orbital moment, were all too small in size in HSE06, by 30 to 57%. The 5 d⁷ and d⁸ ions of Co, Ni and Cu, whose orbital term is left out, were all too large, by 15 to 216%. For nuclei other than transition-metal guests' own, the method passed its check against 73 measured couplings of 45 centres: HSE06's median error in a coupling's size was 7%, with 65 within 30%. DD-PBE0's was 7%, r²SCAN's 10% and PBEsol's 19%. HSE06's median error in 16 measured quadrupole couplings' sizes was 8%, and 58 of 71 centres had the point group of their source's model. Signs weren't checked, and many of the measured values were read from abstracts or from others' tables. Another 8 measured centres have no finished calculation.", "known_error": "In tests in HSE06 on a few centres, the largest coupling of the atom with the most spin changed by up to 7% in a cell twice as large (5 centres, in SiC, AlN, Si₃N₄ and HfO₂), by up to 3% with a higher cutoff and finer grids (9 centres), and by under 1% when relaxed further (10). In the first two of those tests, weaker couplings changed by up to 11% and 6%. All of those were at the Γ point. For five more centres in smaller cells of InGaZnO₄, In₂O₃ and ZnO, three of them at a mean-value point, the higher cutoff and finer grids changed none by over 4%. In narrower gaps the spin reaches further, and the errors are larger: for Se⁺ in Si, in PBEsol, 512 sites on a mesh changed the nearest Si's coupling by about 20%, and a weaker one by over a factor of two. Each PAW file was tested on a few small radicals or free ions, against all-electron X2C in PySCF in the same functional, with the coupling's operator by our own code. Each isotope below has VASP's error in a for the worst test with s-like spin, and for the worst with pure p or d spin, whose a comes from polarisation alone, where there was such a test. Those errors are percentages of the all-electron HSE06 value, and a positive one lies on the side away from zero. With p or d spin, much of r²SCAN's and PBEsol's difference from HSE06 in a is this error in the core's treatment, so b and the atoms' spins compare the functionals more fairly. The field gradients weren't tested in that way. Quadrupole couplings of B, Zn, Ga, Ge and In may be somewhat off. Searching 61 defects again, with three times the random moves, found a lower state at 7 of their 183 stable charges (4%).", "definitions": "Couplings are for H = S·A·I, with the state's whole spin S, and include the sign of the isotope's magnetic moment. The isotropic part a is the contact term. The axial part b is half of the dipolar principal value of largest size, so an axial tensor has a + 2b along its axis and a − b across it. At g = 2, 28.0 MHz splits a line by 1 mT. Vzz is the electric field gradient's principal value of largest size, and η is |Vxx − Vyy|/|Vzz|. In the methods other than HSE06, b and Vzz are from the principal values whose axes lie nearest to HSE06's. An atom's spin is the net spin, in electrons, of all the space that is nearer to it than to any other atom, so a vacancy's is shared among its neighbours. The parts by angular momentum are those within its PAW sphere, which misses much of a diffuse orbital and can take in some of a neighbour's. Places are in Å from the defect's middle. They and the axes are in the Cartesian frame of the primitive cell below. A small v is a vacancy.", "notes": ["Spin lies in the d shell of La. Except in high-spin d⁵ and octahedral d³, the missing orbital term can change its couplings by up to a factor of three, or even their sign.", "The quadrupole coupling of Al may be somewhat too small, through its PAW file."], "structure_in_HSE06": {"in_words": "One La lies 0.61 Å from a 6-fold site of Al, with 9 O at 2.21 to 3.03 Å and 2 Al at 2.76 to 2.85 Å. A 4-fold site of O is empty, 1.39 Å from the La.", "atoms_as_element_x_y_z_spin": ["La 0.36 0.58 -0.15 0.34", "Al 0.45 -2.01 1.04 0.09", "Al -1.78 -0.72 1.43 0.01", "Al -1.85 -0.62 -1.28 0.29", "O -0.36 2.63 0.19 0.01", "O 2.57 0.67 0.17 0.01", "O -1.00 0.79 -2.18 0.05", "O 1.37 -0.52 -2.11 0.01", "O -2.52 0.72 0.14 0.02"]}, "spin_on_all_atoms_by_element": {"HSE06": {"Al": 0.41, "La": 0.34, "O": 0.25}, "DD-PBE0": {"Al": 0.41, "La": 0.34, "O": 0.25}, "r²SCAN": {"Al": 0.41, "La": 0.35, "O": 0.24}, "PBEsol": {"Al": 0.4, "La": 0.34, "O": 0.26}}, "isotopes": {"¹³⁹La": {"I": "7/2", "γ/2π_MHz/T": 6.061, "Q_barn": 0.2, "natural_abundance_percent": 99.91, "tests_on_radicals": {"with pure d spin": "none", "with s-like spin": {"all_electron_a_in_HSE06_MHz": 2920, "VASP's_error_percent": {"HSE06": -8, "r²SCAN": -11, "PBEsol": -17}}, "VASP's_error_in_b_in_HSE06_percent": -2}}, "²⁷Al": {"I": "5/2", "γ/2π_MHz/T": 11.103, "Q_barn": 0.1466, "natural_abundance_percent": 100.0, "tests_on_radicals": {"with s-like spin": {"all_electron_a_in_HSE06_MHz": 640, "VASP's_error_percent": {"HSE06": -1, "r²SCAN": -5, "PBEsol": 0}}, "with pure p spin": {"all_electron_a_in_HSE06_MHz": -118, "VASP's_error_percent": {"HSE06": 4, "r²SCAN": 11, "PBEsol": -4}}, "VASP's_error_in_b_in_HSE06_percent": 0}}, "¹⁷O": {"I": "5/2", "γ/2π_MHz/T": -5.774, "Q_barn": -0.0256, "natural_abundance_percent": 0.038, "tests_on_radicals": {"with s-like spin": {"all_electron_a_in_HSE06_MHz": -275, "VASP's_error_percent": {"HSE06": 3, "r²SCAN": 15, "PBEsol": 6}}, "with pure p spin": {"all_electron_a_in_HSE06_MHz": -58.8, "VASP's_error_percent": {"HSE06": 5, "r²SCAN": 69, "PBEsol": 19}}, "VASP's_error_in_b_in_HSE06_percent": 2}}}, "about_the_shells": "No symmetry was imposed on the runs. The approximate point group has those of the crystal's operations that keep the nearby atoms within 0.07 Å (0.2 Å in a flexible network, if its bonds match), and the main spins and their couplings within 15%, in HSE06 or on a mesh if one was run. Spins and tensors are averaged over it, since the supercell and its k-point often have less symmetry than the defect. Where they split like nuclei by more than that, the group found is too low. A shell is the nuclei of one element that lie about as far from the defect's middle and whose principal values match within about 5% of the largest, by symmetry or by chance. Its values are their mean, and its place, neighbours and axis are those of one of them. Only the defect's own atoms, those with the most spin and the most strongly coupled are given, and none that lies nearly as close to the defect's image in the next cell. The values are for one frozen structure, whose spin can be gathered on fewer atoms than ESR finds. A real centre that hops or tunnels between like distortions shows their average, and one on another of the host's sites may differ.", "approximate_point_group": "C1", "shells": [{"nucleus": "¹³⁹La", "count": 1, "role": "the defect's own and the one with the most spin in HSE06", "place_Å": "0.36 0.58 -0.15", "neighbours": "9 O at 2.21 to 3.03 Å", "spin_on_each_atom": {"HSE06": 0.337, "DD-PBE0": 0.335, "r²SCAN": 0.346, "PBEsol": 0.341}, "spin_in_its_sphere_in_HSE06": {"s": 0.003, "p": 0.017, "d": 0.199, "f": 0.064}, "isotropic_a_MHz": {"HSE06": -12.9, "DD-PBE0": -26.7, "r²SCAN": 118, "PBEsol": -3.55}, "axial_b_MHz": {"HSE06": 27.2, "DD-PBE0": 26.9, "r²SCAN": 26.0, "PBEsol": 28.8}, "principal_values_in_HSE06_MHz": [-64.3, 41.4, -15.8]}, {"nucleus": "²⁷Al", "count": 1, "place_Å": "-1.85 -0.62 -1.28", "from_the_nearest_atom_with_the_most_spin_Å": 2.76, "neighbours": "5 O at 1.82 to 2.06 Å", "spin_on_each_atom": {"HSE06": 0.294, "DD-PBE0": 0.297, "r²SCAN": 0.3, "PBEsol": 0.273}, "spin_in_its_sphere_in_HSE06": {"s": 0.068, "p": 0.066, "d": 0.018}, "isotropic_a_MHz": {"HSE06": 643, "DD-PBE0": 643, "r²SCAN": 647, "PBEsol": 636}, "axial_b_MHz": {"HSE06": 28.1, "DD-PBE0": 28.5, "r²SCAN": 28.8, "PBEsol": 25.4}, "principal_values_in_HSE06_MHz": [699, 615, 614], "axis_of_b_in_HSE06": "0.78 0.09 0.62", "quadrupole_coupling_eQVzz/h_MHz": {"HSE06": -11.3, "DD-PBE0": -11.5, "r²SCAN": -11.3, "PBEsol": -10.3}, "η_in_HSE06": 0.36}, {"nucleus": "²⁷Al", "count": 1, "place_Å": "0.45 -2.01 1.04", "from_the_nearest_atom_with_the_most_spin_Å": 2.85, "neighbours": "5 O at 1.85 to 2.08 Å", "spin_on_each_atom": {"HSE06": 0.088, "DD-PBE0": 0.089, "r²SCAN": 0.091, "PBEsol": 0.087}, "spin_in_its_sphere_in_HSE06": {"s": 0.024, "p": 0.018, "d": 0.004}, "isotropic_a_MHz": {"HSE06": 231, "DD-PBE0": 233, "r²SCAN": 240, "PBEsol": 226}, "axial_b_MHz": {"HSE06": 9.31, "DD-PBE0": 9.52, "r²SCAN": 10.1, "PBEsol": 8.37}, "principal_values_in_HSE06_MHz": [250, 223, 221], "axis_of_b_in_HSE06": "-0.21 0.96 -0.18", "quadrupole_coupling_eQVzz/h_MHz": {"HSE06": -12.1, "DD-PBE0": -12.4, "r²SCAN": -12.1, "PBEsol": -10.9}, "η_in_HSE06": 0.23}, {"nucleus": "¹⁷O", "count": 1, "place_Å": "-1.11 -2.12 -2.06", "from_the_nearest_atom_with_the_most_spin_Å": 3.62, "neighbours": "4 Al at 1.85 to 1.97 Å", "spin_on_each_atom": {"HSE06": 0.036, "DD-PBE0": 0.036, "r²SCAN": 0.035, "PBEsol": 0.036}, "spin_in_its_sphere_in_HSE06": {"s": 0.005, "p": 0.016}, "isotropic_a_MHz": {"HSE06": -47.6, "DD-PBE0": -47.4, "r²SCAN": -48.3, "PBEsol": -49.4}, "core's_part_of_a_in_HSE06_MHz": 2.04, "axial_b_MHz": {"HSE06": -3.76, "DD-PBE0": -3.82, "r²SCAN": -3.83, "PBEsol": -3.56}, "principal_values_in_HSE06_MHz": [-55.1, -43.9, -43.8], "axis_of_b_in_HSE06": "0.18 0.75 0.63", "quadrupole_coupling_eQVzz/h_MHz": {"HSE06": 1.99, "DD-PBE0": 1.99, "r²SCAN": 1.9, "PBEsol": 1.86}, "η_in_HSE06": 0.66}, {"nucleus": "²⁷Al", "count": 1, "place_Å": "-1.78 -0.72 1.43", "from_the_nearest_atom_with_the_most_spin_Å": 2.96, "neighbours": "5 O at 1.87 to 2.06 Å", "spin_on_each_atom": {"HSE06": 0.009, "DD-PBE0": 0.008, "r²SCAN": 0.003, "PBEsol": 0.019}, "spin_in_its_sphere_in_HSE06": {"s": -0.005, "p": -0.003, "d": 0.002}, "isotropic_a_MHz": {"HSE06": -45.8, "DD-PBE0": -48.2, "r²SCAN": -56.7, "PBEsol": -23.9}, "axial_b_MHz": {"HSE06": 1.73, "DD-PBE0": 1.78, "r²SCAN": 1.93, "PBEsol": 1.51}, "principal_values_in_HSE06_MHz": [-49.1, -45.9, -42.3], "quadrupole_coupling_eQVzz/h_MHz": {"HSE06": -9.32, "DD-PBE0": -9.49, "r²SCAN": -9.3, "PBEsol": -8.57}, "η_in_HSE06": 0.16}, {"nucleus": "¹⁷O", "count": 1, "place_Å": "-1.00 0.79 -2.18", "from_the_nearest_atom_with_the_most_spin_Å": 2.45, "neighbours": "3 Al at 1.79 to 1.90 Å and 1 La at 2.45 Å", "spin_on_each_atom": {"HSE06": 0.049, "DD-PBE0": 0.05, "r²SCAN": 0.048, "PBEsol": 0.048}, "spin_in_its_sphere_in_HSE06": {"s": 0.003, "p": 0.019}, "isotropic_a_MHz": {"HSE06": -32.6, "DD-PBE0": -33.1, "r²SCAN": -35.1, "PBEsol": -30.4}, "core's_part_of_a_in_HSE06_MHz": 3.06, "axial_b_MHz": {"HSE06": -5.31, "DD-PBE0": -5.36, "r²SCAN": -5.18, "PBEsol": -5.04}, "principal_values_in_HSE06_MHz": [-43.2, -27.4, -27.2], "axis_of_b_in_HSE06": "0.26 0.87 -0.41", "quadrupole_coupling_eQVzz/h_MHz": {"HSE06": 2.83, "DD-PBE0": 2.85, "r²SCAN": 2.74, "PBEsol": 2.64}, "η_in_HSE06": 0.44}, {"nucleus": "¹⁷O", "count": 1, "place_Å": "1.33 -0.65 2.34", "from_the_nearest_atom_with_the_most_spin_Å": 2.95, "neighbours": "4 Al at 1.85 to 2.08 Å", "spin_on_each_atom": {"HSE06": 0.035, "DD-PBE0": 0.035, "r²SCAN": 0.035, "PBEsol": 0.033}, "spin_in_its_sphere_in_HSE06": {"s": 0.003, "p": 0.016}, "isotropic_a_MHz": {"HSE06": -31.0, "DD-PBE0": -31.9, "r²SCAN": -32.8, "PBEsol": -27.2}, "core's_part_of_a_in_HSE06_MHz": 2.54, "axial_b_MHz": {"HSE06": -3.8, "DD-PBE0": -3.89, "r²SCAN": -3.89, "PBEsol": -3.47}, "principal_values_in_HSE06_MHz": [-38.6, -27.3, -27.1], "axis_of_b_in_HSE06": "0.60 0.16 0.79", "quadrupole_coupling_eQVzz/h_MHz": {"HSE06": 2.02, "DD-PBE0": 2.05, "r²SCAN": 1.9, "PBEsol": 1.78}, "η_in_HSE06": 0.64}, {"nucleus": "¹⁷O", "count": 1, "place_Å": "-2.52 0.72 0.14", "from_the_nearest_atom_with_the_most_spin_Å": 2.9, "neighbours": "4 Al at 1.86 to 2.06 Å", "spin_on_each_atom": {"HSE06": 0.024, "DD-PBE0": 0.024, "r²SCAN": 0.024, "PBEsol": 0.024}, "spin_in_its_sphere_in_HSE06": {"s": 0.003, "p": 0.011}, "isotropic_a_MHz": {"HSE06": -24.8, "DD-PBE0": -24.9, "r²SCAN": -27.8, "PBEsol": -24.4}, "core's_part_of_a_in_HSE06_MHz": 1.61, "axial_b_MHz": {"HSE06": -2.93, "DD-PBE0": -2.96, "r²SCAN": -3.08, "PBEsol": -2.65}, "principal_values_in_HSE06_MHz": [-30.7, -22.1, -21.7], "axis_of_b_in_HSE06": "-0.60 0.63 0.50", "quadrupole_coupling_eQVzz/h_MHz": {"HSE06": 2.74, "DD-PBE0": 2.75, "r²SCAN": 2.65, "PBEsol": 2.57}, "η_in_HSE06": 0.27}], "agreement_between_methods": {"about": "Each is against HSE06. The overlap is 1 − Σ|s − s′|/Σ(|s| + |s′|) over all atoms, and is 1 where their spins are the same. The counts and the mean are over the shells above that have a principal value of 5 MHz or more in HSE06, and the mean is of the changes' sizes, in the principal value whose axis lies nearest to that of HSE06's largest.", "DD-PBE0": {"overlap_of_the_atoms'_spins": 0.99, "shells_with_the_same_sign_of_a": "8 of 8", "same_strongest_shell": true, "mean_change_in_the_largest_principal_value_percent": 4}, "r²SCAN": {"overlap_of_the_atoms'_spins": 0.98, "shells_with_the_same_sign_of_a": "7 of 8", "same_strongest_shell": true, "mean_change_in_the_largest_principal_value_percent": 32}, "PBEsol": {"overlap_of_the_atoms'_spins": 0.97, "shells_with_the_same_sign_of_a": "8 of 8", "same_strongest_shell": true, "mean_change_in_the_largest_principal_value_percent": 10}}, "host_crystal": {"space_group": "R-3c", "primitive_cell_Å": ["-4.7596 0.0000 0.0000", "2.3798 -4.1219 0.0000", "-2.3798 1.3740 4.3321"], "supercell_matrix": [[-2, -3, -1], [0, 2, -1], [3, 0, -1]], "nearest_image_Å": 12.7}, "run_times": ["a rough start in PBEsol or PBEsol+U, an HSE06 relaxation, and the couplings in HSE06 and then in the three other methods, in VASP (189 atoms): 5,083 s on 16 vCPUs (AMD EPYC)."]}